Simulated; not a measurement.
{"formula": "ScMn2Sn2", "space_group": "I4/mmm", "property": "optical response and colour of a metal", "method": {"name": "r²SCAN", "program": "dft", "known_error": "In our tests on 21 metals, its reflectance near 633 nm missed the measured one by 4 percentage points in the median, but by 19 to 28 in copper, TiN and AuAl₂, and in an earlier test by 38 in VN."}, "notes": ["The spectrum is that of independent particles, without local fields or spin–orbit coupling. The free electrons' damping isn't calculated, but taken as 0.1 eV. The transitions between bands are smeared by 0.1 eV, and their lifetimes, which would smooth peaks and dips, are left out.", "A reflectance is a flat surface's at normal incidence, and the colour is that of its mirror reflection in daylight. They and ε are means over polarisations. The film is free-standing and has that mean ε, and the sunlight is AM1.5G. The sphere is far smaller than the wavelength, and a value for a range is a mean over photon energy.", "These are the figures of the magnetic order that is given, and can change much with that order. The plasma energy and colour can be far off if the moments are false.", "The lowest plasmon is taken as the first energy at which ε₁ rises through zero with an ε₂ under 2, or under 5 if that zero is sharp. The strongest peak of energy loss can lie far higher. Over 8 eV ε₁ often grazes zero, so the plasmon can be many eV wide, and another zero could have counted. Its energy hasn't been tested against measurement.", "The remaining notes are on the crystal's structure and ground state.", "r²SCAN can give a metal moments that are too large, or that the real one lacks, and can choose the wrong order.", "r²SCAN's large moments on Mn made several metals' volumes over 5% too large in our tests."], "structure": {"cell": {"a": 4.157, "c": 12.336}, "sites": [["Sc", "2a", 0, 0, 0], ["Mn", "4d", 0, 0.5, 0.25], ["Sn", "4e", 0, 0, 0.3897]], "relaxed_in": "r²SCAN", "starting_structure": "a guess, made by putting other elements into a known structure and scaling its cell"}, "values": {"unscreened_plasma_energy_of_free_electrons_eV": 3.59, "least_unscreened_plasma_energy_over_polarisations_eV": 3.35, "polarisation_of_plasmon_and_onset": "along c", "lowest_plasmon_eV": 14.35, "interband_onset_eV": null, "reflectance_percent": {"450 nm": 45, "550 nm": 48, "633 nm": 50, "650 nm": 51}, "permittivity_at_633_nm": {"ε1": 0.72, "ε2": 17}, "interband_ε2": {"0.5 eV": 38, "0.75 eV": 38, "1 eV": 28, "1.25 eV": 22, "1.5 eV": 22, "2 eV": 16, "3 eV": 12, "5 eV": 11}, "colour_CIELAB": {"L*": 75, "a*": 0, "b*": 3, "C*": 3}, "sunlight_absorbed_by_an_opaque_piece_percent": 47, "daylight_through_a_10_nm_film_percent": 28, "width_of_hyperbolic_range_eV": 0.0, "absorption_of_a_small_sphere_in_water_um2_per_um3": {"400 to 700 nm": 17, "700 to 1350 nm": 6.0}, "mean_interband_ε2_from_800_to_2500_nm": 29}, "ground_state": {"method": "r²SCAN", "program": "dft", "energy_above_hull_meV_per_atom": 163, "magnetic_order": "ferromagnetic"}, "notes_on_the_results": {"notes": ["The free electrons' plasma energy is 3.59 eV (3.3 across c and 4.0 along c). The plasmon is given for light polarised along c, where the crystal conducts best. That polarisation's ε₁ first rises through zero at 2.18 eV, but with an ε₂ of 15 that is too damped to count as a plasmon. The lowest zero that is sharp, or has little loss, is the plasmon at 14.35 eV.", "For light polarised along c, the ε₂ of the transitions between bands is already over 1 at 0.3 eV, the lowest energy that is looked at, so no onset is given. A clear window, in which it stays under 1 just above the plasmon, is looked for only where the plasmon lies under 5 eV.", "At 633 nm, by axis, ε is 2.1 + 16i across c and −2.0 + 17i along c. Depending on the polarisation, it reflects 48% across c and 53% along c, a contrast of 5 points.", "The absorption of a small sphere of it in water has no strong, clear peak between 0.5 and 5 eV, but rises to 48 μm² per μm³ by 5 eV. The sphere's plasmon needs ε₁ near −3.5 and a small ε₂.", "From 0.56 eV to 2.17 eV, ε₁ is negative for one polarisation and positive for another, and that is the widest of several such stretches. But to count as hyperbolic it has to be larger in size than ε₂ in both, and no such range is 0.05 eV wide. Within that stretch it comes nearest at 0.68 eV, where ε is 6.9 + 32i across c and −23 + 64i along c."]}, "run_times": {"this_property": ["r²SCAN single point with independent-particle optics (5 atoms, 1,152 k-points, 288-point k-mesh for the optics, 85 bands, k·p interpolation between the k-points, spin-polarised): 1.7 min on 4 vCPUs (AMD EPYC)."]}}